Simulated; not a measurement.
{"formula": "SrAgSn3", "space_group": "Cmcm", "property": "Mössbauer parameters", "of": {"nucleus": "119Sn"}, "method": {"name": "r²SCAN", "program": "dft", "known_error": "In our tests its isomer shifts missed 27 measured ones by 0.12 mm/s on average, and its splittings were typically a quarter off, and too large for tin(II)."}, "notes": ["The parameters are for atoms at rest. Velocities are for the γ ray of 23.87 keV. The splitting has the sign of eQVzz, for the excited level's tabulated quadrupole moment Q of −132 mb (Stone, IAEA, INDC(NDS)-0833, 2021). A site's number counts its element's sites in the structure's order.", "The isomer shift is against CaSnO₃ or SnO₂, from the density at the nucleus by a straight line that is fitted to the measured shifts of 27 sites. How well it ranks similar crystals hasn't been tested.", "Spin–orbit coupling is left out, which can move the gradients at and beside Sn. In our tests it moved some heavy elements' by next to nothing, and Bi's in Bi₂Se₃ by over half.", "The remaining notes are on the crystal's structure and ground state.", "r²SCAN puts grey tin, the reference for Sn, about 0.1 eV per atom too far below white tin, the metal (against the real difference in Mehl et al., arXiv:2010.07168). So a metal's formation energy can be about 0.1 eV too high for each Sn atom, as our fit to measured intermetallics also finds, with a wide scatter. That changes its energy above the hull only where elemental Sn is a competing phase."], "caution": "The crystal's structure or ground state is in some doubt; see the notes after the results.", "values": {"sites": {"Sn1": {"isomer_shift_mm_per_s": 2.1, "quadrupole_splitting_mm_per_s": 1.0, "Vzz_1e21_V_per_m2": -11.8, "asymmetry": 0.28, "Vzz_axis": "along b (towards a neighbouring Ag)"}, "Sn2": {"isomer_shift_mm_per_s": 2.38, "quadrupole_splitting_mm_per_s": 1.32, "Vzz_1e21_V_per_m2": -15.8, "asymmetry": 0.25, "Vzz_axis": "at 46° to its shortest bond (to Ag)"}}, "mean_isomer_shift_mm_per_s": 2.29}, "structure": {"cell": {"a": 7.071, "b": 11.53, "c": 6.941}, "sites": [["Sr", "4c", 0, 0.2351, 0.25], ["Ag", "4c", 0, 0.6348, 0.25], ["Sn", "4c", 0, 0.8673, 0.25], ["Sn", "8e", 0.2711, 0, 0]], "relaxed_in": "r²SCAN", "starting_structure": "a calculated one from the Alexandria database"}, "ground_state": {"method": "r²SCAN", "program": "dft", "energy_above_hull_meV_per_atom": 54, "magnetic_order": "none"}, "notes_on_the_results": {"notes": ["By Löwdin's projections, Sn1's valence shell holds 1.42 s and 2.81 p electrons, of which the p orbital along the axis of Vzz holds 1.05 electrons, and the two across it 0.88 each on average; Sn2's valence shell holds 1.54 s and 2.74 p electrons, of which the p orbital along the axis of Vzz holds 1.11 electrons, and the two across it 0.81 each on average. These counts move charge from anions to cations, so they compare only between sites with like neighbours, and to about 0.03 electron. In our tests such counts followed large changes of a gradient, but not always those of about 10%. In a few test crystals an s electron was worth about +3.6 mm/s of shift, and a p electron −0.4.", "The remaining notes are on the crystal's structure and ground state.", "Another structure of this formula, one from OQMD in space group I4mm, lies 11 meV per atom below the crystal."]}, "run_times": {"this_property": ["r²SCAN single point with electric field gradients, 2 runs (10 atoms): 12 s (672 k-points) and 18 s (1,440 k-points) on 16 vCPUs (AMD EPYC).", "r²SCAN single point (10 atoms, 300 k-points): 60 s on 4 vCPUs (Intel Xeon).", "Together these used 12 vCPU-minutes."]}}